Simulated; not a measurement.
{"material": "amorphous Ta₅₀Al₂₆Si₂₄ oxide", "family": "amorphous high-κ oxides", "design": {"base": "Ta", "second": "Si", "second_percent": 24, "third": "Al", "third_percent": 26, "fourth": null, "fourth_percent": 0, "nitrogen": 0}, "nominal_atomic_percent": {"Al": 8.33, "O": 67.95, "Si": 7.69, "Ta": 16.03}, "method": "One cell of this glass, which learned potentials quenched from the melt and DFT then relaxed. One cell's values scatter about the glass's. Springs kept the hot anions from pairing. So fast a quench leaves more disorder than a real glass has, and the composition may really crystallise or unmix. VASP then calculated the cells in r²SCAN+rVV10 at one k-point, without spin. A cell counts as relaxed if no force is over 0.15 eV/Å. A learned potential proposes how the ions follow a strain or a field, and directions in which it slides are pinned. That can leave one cell's modulus a fifth too high. The moduli are Voigt's averages, an upper bound. Neighbours are counted within 1.32 times the cation's usual distance to its three nearest anions, and their means are over the cations. The mean bond length averages each kind of bond's median. The formation energy is from the elements' crystals and molecules, whose runs had their own cutoff and k-meshes, with no correction. The electrons' responses are plain r²SCAN's. The spectrum is of independent electrons on a finer mesh, with the empty bands raised by HSE06's shift. Tauc's line is fitted where α is 30,000 to 200,000 per cm, and no gap is given where it ends well below the cells' lowest transitions. The index is at 633 nm, from ε∞ in a finite field, with that spectrum's dispersion.", "check_against_measurements": {"summary": "Against measurements on dense films and bulk glasses of oxides and oxynitrides, this method's mean error, and its root-mean-square error in a change, were: density 1% low and 5% (45 cases); Young's modulus 18% low and 21% (29 cases); index 1% high and 3% (34 cases); dielectric constant κ 3% low and 37% (76 cases); Tauc gap 13% low and 23% (31 cases, and 1 with no value). Over amorphous materials of all sorts, they were 1% high and 2% for 50 bond lengths, and 1% high and 13% for 53 coordination numbers. No formation energy or thermal conductivity was compared.", "properties": {"density": {"bar": "met", "least_change_taken_as_resolved": "12%"}, "Young's modulus": {"bar": "missed, with an error in a change of 21% (23% among films), against a bar of 11% and 64% for predicting no change", "least_change_taken_as_resolved": "26%"}, "refractive index": {"bar": "missed, with an error in a change of 4.1% among films, against a bar of 3.5% and 19% for predicting no change", "least_change_taken_as_resolved": "7%"}, "dielectric constant κ": {"bar": "missed, with an error in a change of 37% (45% among films), against a bar of 15% and 90% for predicting no change", "least_change_taken_as_resolved": "57%"}, "Tauc gap": {"bar": "missed, with an error in a change of 23%, against a bar of 9% and 39% for predicting no change", "least_change_taken_as_resolved": "26%"}, "mean bond length": {"bar": "missed, with an error in a change of 2.7% among films, against a bar of 2% and 22% for predicting no change", "least_change_taken_as_resolved": "4%"}, "mean coordination number": {"bar": "missed, with an error in a change of 13% (15% among films), against a bar of 10% and 69% for predicting no change", "least_change_taken_as_resolved": "17%"}}}, "atoms_in_the_cell": {"Al": 8, "O": 68, "Si": 8, "Ta": 16}, "density_g_per_cm3": 5.693, "youngs_modulus_gpa": 112.231, "mean_coordination": 4.969, "mean_bond_length_angstrom": 1.856, "formation_energy_ev_per_atom": -3.063, "static_dielectric_constant": 11.678, "refractive_index": 1.898, "tauc_gap_ev": 4.896, "bulk_modulus_gpa": 66.093, "shear_modulus_gpa": 46.11, "electronic_dielectric_constant": 3.491, "hse06_gap_between_levels_at_gamma_ev": 4.674, "failures": [], "structure_from_the_learned_potential": {"cubic_cell_side_angstrom": 11.035, "positions_angstrom": {"Al": [[2.343, 10.437, 7.14], [4.526, 1.85, 6.728], [0.996, 3.496, 10.309], [2.365, 1.425, 9.089], [7.093, 2.466, 5.212], [4.978, 8.604, 10.231], [5.044, 6.39, 8.371], [0.932, 7.994, 5.861]], "O": [[10.731, 4.376, 9.648], [6.568, 9.222, 10.051], [5.27, 8.501, 4.21], [9.76, 9.946, 2.647], [8.729, 1.128, 1.918], [0.404, 8.747, 4.357], [5.859, 7.402, 1.468], [1.269, 0.142, 8.391], [0.686, 8.559, 1.757], [7.111, 3.743, 1.187], [4.232, 2.132, 2.037], [10.073, 10.052, 6.604], [0.495, 6.651, 8.723], [3.276, 8.045, 2.3], [7.133, 0.102, 8.435], [2.402, 7.141, 5.392], [10.471, 4.815, 7.032], [1.411, 0.139, 5.71], [10.933, 0.2, 0.628], [3.458, 5.682, 8.47], [1.674, 8.761, 7.342], [6.759, 4.812, 9.932], [2.707, 4.023, 3.426], [1.437, 6.22, 2.442], [3.846, 1.518, 5.057], [6.064, 1.049, 0.403], [8.106, 9.609, 4.897], [4.547, 9.674, 0.583], [1.958, 4.501, 6.675], [3.467, 9.763, 5.623], [8.122, 6.263, 0.908], [6.417, 5.615, 7.524], [0.064, 2.557, 2.459], [3.273, 0.944, 10.598], [9.867, 1.057, 8.173], [7.092, 1.196, 3.997], [4.909, 4.975, 1.619], [7.975, 3.55, 8.075], [9.098, 10.218, 9.888], [4.829, 7.749, 7.249], [0.615, 9.322, 9.899], [8.664, 1.632, 6.133], [10.387, 7.424, 6.366], [5.375, 6.841, 10.098], [3.491, 8.738, 9.307], [10.009, 4.972, 2.212], [0.761, 1.775, 10.034], [6.717, 9.931, 2.397], [3.483, 0.784, 7.714], [0.355, 2.486, 6.28], [4.063, 10.67, 2.815], [6.289, 1.842, 6.69], [5.011, 6.034, 5.046], [8.864, 5.953, 8.674], [5.743, 3.575, 4.295], [1.548, 0.337, 3.047], [1.449, 4.018, 0.856], [7.569, 5.727, 3.316], [0.352, 4.476, 4.534], [8.066, 8.706, 7.969], [4.263, 3.449, 7.284], [2.385, 3.29, 9.061], [7.855, 4.046, 5.509], [10.028, 0.706, 4.28], [7.766, 7.052, 5.683], [8.344, 1.991, 10.068], [9.539, 7.426, 2.949], [2.085, 7.238, 0.013]], "Si": [[10.654, 8.603, 2.975], [10.426, 5.457, 8.518], [3.022, 4.258, 7.854], [8.867, 6.077, 2.363], [0.514, 4.093, 6.078], [1.911, 7.499, 1.601], [7.718, 9.788, 9.146], [7.551, 5.021, 8.526]], "Ta": [[6.361, 5.696, 0.531], [10.823, 0.048, 9.763], [1.729, 7.994, 9.298], [10.861, 0.769, 2.416], [4.348, 0.544, 0.961], [7.631, 2.062, 0.688], [4.431, 3.735, 2.955], [2.927, 0.091, 4.384], [8.025, 10.744, 3.424], [0.808, 4.436, 2.609], [4.156, 7.674, 5.548], [8.905, 8.514, 6.319], [8.029, 1.696, 7.964], [10.51, 0.815, 6.122], [5.064, 8.779, 2.38], [6.893, 5.544, 5.079]]}}, "structure_relaxed_by_dft": {"cubic_cell_side_angstrom": 10.886, "positions_angstrom": {"Al": [[2.379, 10.24, 6.945], [4.474, 1.93, 6.646], [0.892, 3.426, 10.19], [2.297, 1.461, 8.857], [7.08, 2.457, 5.159], [5.037, 8.302, 10.391], [4.795, 6.626, 8.15], [0.808, 7.812, 5.924]], "O": [[10.392, 4.288, 9.695], [6.55, 9.072, 10.103], [5.505, 8.325, 4.102], [9.641, 9.795, 2.557], [8.721, 1.182, 1.917], [10.751, 8.469, 4.562], [5.56, 7.426, 1.158], [1.177, 0.204, 8.038], [0.863, 8.558, 2.047], [6.948, 3.711, 1.29], [4.154, 2.222, 2.083], [9.95, 9.879, 6.666], [0.498, 6.506, 8.89], [3.352, 7.941, 2.737], [7.011, 0.112, 8.425], [2.116, 7.03, 5.102], [10.339, 4.689, 7.104], [1.423, 0.059, 5.522], [10.816, 0.132, 0.591], [3.225, 5.79, 8.411], [1.773, 8.56, 7.29], [6.567, 4.482, 9.795], [2.555, 3.934, 3.489], [1.436, 6.14, 2.407], [3.791, 1.648, 4.999], [5.996, 1.034, 0.454], [7.99, 9.529, 4.91], [4.338, 9.617, 0.603], [1.938, 4.59, 6.487], [3.459, 9.588, 5.383], [7.926, 6.171, 0.764], [6.186, 5.609, 7.375], [0.148, 2.476, 2.524], [3.271, 1.088, 10.34], [9.746, 1.081, 8.108], [7.007, 1.247, 3.902], [4.707, 4.951, 1.591], [7.83, 3.56, 7.858], [9.068, 9.912, 9.666], [4.579, 7.415, 6.597], [0.952, 9.225, 9.744], [8.604, 1.601, 6.066], [10.241, 7.231, 6.698], [5.477, 6.617, 9.817], [3.831, 8.239, 9.028], [9.782, 4.792, 2.094], [0.755, 1.702, 9.867], [6.873, 9.791, 2.263], [3.458, 0.772, 7.557], [0.453, 2.466, 6.172], [4.28, 10.604, 2.845], [6.223, 1.84, 6.618], [4.742, 5.757, 4.384], [8.609, 5.905, 8.636], [5.699, 3.507, 4.372], [1.713, 0.301, 2.835], [1.429, 3.94, 0.854], [7.361, 5.681, 3.179], [0.17, 4.515, 4.494], [7.754, 8.561, 7.807], [4.185, 3.513, 7.267], [2.205, 3.334, 8.869], [7.855, 4.063, 5.325], [9.957, 0.594, 4.257], [7.714, 6.915, 5.514], [8.234, 2.014, 9.946], [9.388, 7.275, 2.678], [2.382, 7.357, 0.213]], "Si": [[10.435, 8.436, 2.989], [10.175, 5.391, 8.554], [2.904, 4.333, 7.745], [8.665, 5.93, 2.204], [0.467, 4.091, 6.008], [2.062, 7.483, 1.809], [7.581, 9.608, 9.057], [7.288, 4.969, 8.405]], "Ta": [[6.181, 5.539, 0.455], [10.74, 10.822, 9.59], [1.931, 7.715, 9.215], [10.789, 0.693, 2.384], [4.236, 0.674, 0.939], [7.55, 2.073, 0.737], [4.322, 3.848, 3.079], [2.984, 0.171, 4.267], [8.044, 10.67, 3.476], [0.745, 4.375, 2.587], [3.908, 7.445, 4.919], [8.799, 8.329, 6.276], [7.904, 1.701, 7.906], [10.46, 0.775, 6.169], [5.226, 8.846, 2.362], [6.715, 5.439, 4.957]]}}, "run_times": ["melt and quench on the learned potential PET-MAD-S 1.6 (with VASP's single points, to correct its pressure), 6 runs (97 to 103 atoms): 2,812 to 7,262 s each on 4 vCPUs (AMD EPYC, Intel Xeon).", "r²SCAN+rVV10 relaxation in VASP, 6 runs (97 to 103 atoms): 276 to 1,035 s each on 16 vCPUs (AMD EPYC, Intel Xeon).", "r²SCAN response to a field in VASP, 4 runs (100 to 103 atoms): 1,124 to 2,067 s each on 16 vCPUs (AMD EPYC, Intel Xeon).", "r²SCAN+rVV10 force constants in VASP, 4 runs (100 to 103 atoms): 447 to 877 s each on 16 vCPUs (AMD EPYC, Intel Xeon).", "r²SCAN+rVV10 elastic constants in VASP, 6 runs (97 to 103 atoms): 598 to 1,089 s each on 16 vCPUs (AMD EPYC, Intel Xeon).", "HSE06 levels in VASP, 4 runs (100 to 103 atoms): 150 to 173 s each on 16 vCPUs (AMD EPYC, Intel Xeon).", "r²SCAN optical spectrum in VASP, 4 runs (100 to 103 atoms): 359 to 868 s each on 16 vCPUs (Intel Xeon)."]}